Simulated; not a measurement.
{"formula": "BiNiO3", "space_group": "P-1", "property": "surface energy and band edges", "of": {"face": "(-1 1 2)", "termination": "half a plane of O, with half a plane of O at 0.31 Å, 2 O at 0.60 Å and O at 0.88 Å beneath it as cut"}, "method": {"name": "r²SCAN+U (U = 2.4 eV on Ni) on a slab", "program": "dft", "known_error": "Magnets with a gap are untested, and on ten faces of other crystals ionisation energies were on average 0.8 eV too low in r²SCAN and 0.4 eV off in HSE06, and up to 1.7 and 1.1 too low. No slab in those tests had a U."}, "notes": ["The slab was started in the crystal's magnetic order, and no other was tried at the face.", "The band edges are the crystal's own, and leave out the face's states in the gap.", "The moments are sizes, for each element's outermost atoms, however deep those lie. Each is within a sphere whose radius is about 0.4 of its atom's shortest bond, so a change in that bond at the face changes the value by that alone.", "The cut isn't flat, but goes round some atoms.", "The cut breaks 9.4 Bi–O (2.17 to 2.55 Å) and 9.4 Ni–O (2.02 to 2.10 Å) bonds per nm², for the two new faces together.", "With a U, the d or f electrons at a face may have several states, and no other was sought.", "The slab is bare and stoichiometric. A learned potential (PET-OMat) chose its cut and starting positions, from which r²SCAN+U relaxed it, with its middle held. A reconstruction may have been missed.", "The remaining notes are on the crystal's structure and ground state.", "The measured crystal that matches it was made under high pressure, and may be only metastable at normal pressure.", "In our tests on oxides of divalent Mn or Ni, the gap in r²SCAN with a U was mostly too narrow, by up to 1.8 eV.", "r²SCAN+U can choose the wrong magnetic order, or give one to a crystal that really has none."], "structure": {"cell": {"a": 5.403, "b": 5.666, "c": 7.735, "alpha": 87.88, "beta": 90.05, "gamma": 88.28}, "sites": [["Bi", "2i", 0.0087, 0.445, 0.2311], ["Bi", "2i", 0.4891, 0.9406, 0.2774], ["Ni", "1a", 0, 0, 0], ["Ni", "1b", 0, 0, 0.5], ["Ni", "1e", 0.5, 0.5, 0], ["Ni", "1h", 0.5, 0.5, 0.5], ["O", "2i", 0.1434, 0.965, 0.7494], ["O", "2i", 0.1658, 0.6719, 0.0306], ["O", "2i", 0.2152, 0.7302, 0.4128], ["O", "2i", 0.3169, 0.1658, 0.086], ["O", "2i", 0.3281, 0.1874, 0.4566], ["O", "2i", 0.3933, 0.422, 0.7589]], "relaxed_in": "r²SCAN+U (U = 2.4 eV on Ni)", "starting_structure": "a measured one from the Crystallography Open Database", "slab": {"atoms": 120, "thickness_A": 16.6, "surface_cell": {"a": 7.95, "b": 10.77, "gamma": 90.9}}}, "values": {"surface_energy_J_per_m2": 1.06, "ionisation_energy_eV": 5.88, "electron_affinity_eV": 5.0, "gap_at_face_eV": 0.71, "empty_surface_states_below_conduction_bottom_eV": 0.17, "tensile_surface_stress_averaged_over_directions_N_per_m": 1.1, "outer_atoms_move_out_from_slab_middle_A": {"O": -0.24}, "moment_within_spheres_of_topmost_atoms_μB": {"Ni": 1.61}, "their_moment_within_spheres_in_the_crystal_μB": {"Ni": 1.66}}, "ground_state": {"method": "r²SCAN+U", "program": "dft", "energy_above_hull_meV_per_atom": 26, "magnetic_order": "ferrimagnetic"}, "notes_on_the_results": {"notes": ["Relaxing forms new Bi–O bonds of 2.25 Å in place of severed ones.", "A calculation of the band edges in HSE06 failed.", "The values leave out spin–orbit coupling, which takes the crystal's gap from 0.89 to 0.90 eV, and can move both band edges.", "Another cut of this face gives 0.94 J/m².", "The remaining notes are on the crystal's structure and ground state.", "Its opposed Ni moments are equal, as in an antiferromagnet, and it counts as ferrimagnetic only because no symmetry relates their sites."]}, "run_times": {"this_property": ["The learned potential PET-OMat, first guess at the structure, which DFT may not use (20 atoms): 13 s on 4 vCPUs (AMD EPYC).", "The learned potential PET-OMat, screening and relaxations of candidate slabs, 6 runs: from 71 s (at most 96 atoms, 1 face) to 5.7 min (at most 96 atoms, 14 faces) on 16 vCPUs, summing to 15 min.", "r²SCAN+U single point, 17 runs (spin-polarised): from 37 s (20 atoms, 140 k-points) to 19 min (60 atoms, 30 k-points, cell with vacuum) on 16 vCPUs, summing to 98 min.", "r²SCAN+U single point, 11 runs (spin-polarised): from 3.6 min (20 atoms, 840 k-points) to 3.9 h (120 atoms, 35 k-points, cell with vacuum) on 32 vCPUs, summing to 10 h.", "r²SCAN+U relaxation in a fixed cell, 5 runs (spin-polarised, cell with vacuum): from 9.8 min (40 atoms, 20 k-points, 7 steps) to 71 min (80 atoms, 9 k-points, 21 steps) on 16 vCPUs (AMD EPYC), summing to 3.1 h.", "r²SCAN+U relaxation in a fixed cell, 3 runs (120 atoms, 9 k-points, spin-polarised, cell with vacuum): from 32 min (7 steps) to 58 min (13 steps) on 32 vCPUs (AMD EPYC), summing to 2.1 h.", "r²SCAN+U single point with band energies, 3 runs (spin-polarised): from 32 s (20 atoms, 32 k-points, bands at 1 k-point) to 21 min (60 atoms, 30 k-points, bands at 38 k-points, cell with vacuum) on 16 vCPUs, summing to 23 min.", "r²SCAN+U single point with band energies, 3 runs (120 atoms, 12 k-points, bands at 17 k-points, spin-polarised, cell with vacuum): 12 to 19 min each on 32 vCPUs, summing to 43 min.", "HSE06 single point with band energies (20 atoms, 32 k-points, bands at 4 k-points, spin-polarised): 5.0 min on 16 vCPUs (AMD EPYC).", "HSE06 single point (40 atoms, 9 k-points, spin-polarised, cell with vacuum): 32 min on 16 vCPUs (AMD EPYC).", "HSE06 single point (80 atoms, 6 k-points, spin-polarised, cell with vacuum): 3.6 h on 32 vCPUs (AMD EPYC).", "r²SCAN+U single point, with its SCF unconverged, 2 runs (spin-polarised, cell with vacuum): 40 min (120 atoms, 12 k-points) and 51 min (60 atoms, 70 k-points) on 32 vCPUs (AMD EPYC).", "r²SCAN+U single point, out of memory (60 atoms, 70 k-points, spin-polarised, cell with vacuum): 8 s on 32 vCPUs (AMD EPYC).", "HSE06 single point, unfinished, 2 runs (80 atoms, 6 k-points, spin-polarised, cell with vacuum): 5.0 h each on 32 vCPUs (AMD EPYC).", "Together these used 1001 vCPU-hours.", "These runs were for 7 cuts of its faces together."]}}